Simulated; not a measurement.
{"material": "amorphous Y₀.₆Lu₀.₄O₁.₅ on GaP", "family": "amorphous insulators on silicon, germanium and other cubic channels", "design": {"channel": "GaP", "host": "Y", "guest": "Lu", "share": 0.4, "nitrogen": 0}, "what": "one periodic stack of amorphous Y₀.₆Lu₀.₄O₁.₅ and GaP(001), with two interfaces", "formula": "Ga48Lu18Y28O81P40", "method": "A stack is periodic, with two abrupt interfaces on GaP(001), and has no native oxide, interlayer, hydrogen or fixed charge. Both of the channel's faces end in Ga. The insulator has just enough extra anions to take the electrons of the faces' cut bonds. The insulator was melted and quenched between the faces by the learned potential PET-MAD, with every mass set to 25 u, under restraints that keep the channel whole, its back bonds free of anions, the anions apart and the film unpolarised. Then r²SCAN relaxed it for up to about eight steps at one k-point, with the channel's inner planes held, and lined up the two sides by the potentials at their atoms. The insulator's edges are medians over 6 cells of the glass alone, which PET-MAD quenched and r²SCAN relaxed. They are from PBE0 with 1/ε∞ of exact exchange, in one snapshot of PET-MAD's zero-point and 300 K vibrations. The channel's edges are HSE06's at r²SCAN's lattice, with the valence edge raised as spin–orbit coupling raises r²SCAN's. The code is our DFT code, but for the channel's lattice and spin–orbit shift and the glass's ε∞, which are VASP's.", "check_against_measurements": {"summary": "This method failed its check, against internal photoemission from one group on 12 channels and photoemission from seven groups on silicon. Between channels, a change in the insulator's conduction edge over the channel's valence edge was 0.68 eV off (root mean square), where 0.5 was allowed and predicting no change gives 0.70. A change of insulator was 0.69 eV off for electrons, against 0.64, and 0.87 for holes, against 0.92. Without silica, both were about twice as far off as predicting no change. Against internal photoemission, the conduction edges of insulators other than silica lay 0.5 eV too low on silicon, on average, and 0.5 eV too high on germanium. Barriers for holes were 0.7 eV too high on average, and Al₂O₃'s and HfO₂'s on silicon 0.9 to 2.3 eV too high. Nine of the alloy channels weren't compared, SiGe among them. The channel's gap, which the barrier for electrons subtracts, is unchecked, as are the density, the permittivity and the bonds.", "properties": {}}, "caveats": ["The potential feels no long-range field, and it sets where the ions near the interface end up, and so the interface's dipole. Melting eight pairs again in r²SCAN moved their mean barriers by up to 0.7 eV, and the standard errors leave that out.", "A stack has a gap if r²SCAN gives it over 0.3 eV at its one k-point. The others are averaged in, and the mean is unsound if they are the majority.", "By our own rule, a cell is partly crystallised if its cations' strongest Bragg peak is over half a perfect crystal's. Glassy ones have 0.15 to 0.4 of it, and some lie between.", "The hybrid's gaps of these glasses can miss those of real films by about 2 eV either way. Silica's is 9.9 eV against a measured 8.9 (Afanas'ev and Stesmans, 2000)."], "this_stack": {"electron_barrier_ev": 1.171, "hole_barrier_ev": 2.021, "r2scan_gap_at_one_k_point_ev": 2.381}, "mean_of_all_stacks": {"electron_barrier_ev": 1.122, "hole_barrier_ev": 2.069, "percent_with_a_gap": 100.0}, "partly_crystallised": false, "strongest_bragg_peak_of_the_cations": 0.251, "mean_atom_of_the_channel_faces": {"bonds_to_insulator_anions": 2.0, "bonds_to_insulator_cations": 0.0, "bonds_along_the_face": 0.0, "share_with_under_four_bonds": 0.0}, "largest_force_left_ev_angstrom": 0.04, "quench_ps": 13.8, "structure_from_learned_potential": {"lattice_angstrom": [[10.9, 0.0, 0.0], [0.0, 10.9, 0.0], [0.0, 0.0, 32.211]], "sites_fractional": [["Ga", 0.9806, 0.9846, 0.4205], ["Ga", 0.2112, 0.2051, 0.4204], ["Ga", 0.9791, 0.4644, 0.4243], ["Ga", 0.2963, 0.7931, 0.426], ["Ga", 0.5144, 0.0244, 0.4174], ["Ga", 0.7419, 0.2475, 0.4202], ["Ga", 0.5353, 0.5494, 0.4287], ["Ga", 0.7618, 0.7707, 0.4222], ["P", 0.1221, 0.3657, 0.3811], ["P", 0.3707, 0.1284, 0.3775], ["P", 0.1291, 0.8696, 0.3838], ["P", 0.3838, 0.6357, 0.384], ["P", 0.6209, 0.3883, 0.3836], ["P", 0.8685, 0.122, 0.3793], ["P", 0.6311, 0.8834, 0.3793], ["P", 0.8803, 0.624, 0.3848], ["Ga", 0.9973, 0.2472, 0.3377], ["Ga", 0.2473, 0.9967, 0.338], ["Ga", 0.004, 0.7458, 0.3402], ["Ga", 0.2524, 0.5005, 0.3407], ["Ga", 0.4999, 0.258, 0.3389], ["Ga", 0.7514, 0.0013, 0.336], ["Ga", 0.5036, 0.7546, 0.3383], ["Ga", 0.7524, 0.5039, 0.3398], ["P", 0.125, 0.125, 0.2961], ["P", 0.375, 0.375, 0.2961], ["P", 0.125, 0.625, 0.2961], ["P", 0.375, 0.875, 0.2961], ["P", 0.625, 0.125, 0.2961], ["P", 0.875, 0.375, 0.2961], ["P", 0.625, 0.625, 0.2961], ["P", 0.875, 0.875, 0.2961], ["Ga", 0.0, 0.0, 0.2538], ["Ga", 0.25, 0.25, 0.2538], ["Ga", 0.0, 0.5, 0.2538], ["Ga", 0.25, 0.75, 0.2538], ["Ga", 0.5, 0.0, 0.2538], ["Ga", 0.75, 0.25, 0.2538], ["Ga", 0.5, 0.5, 0.2538], ["Ga", 0.75, 0.75, 0.2538], ["P", 0.125, 0.375, 0.2115], ["P", 0.375, 0.125, 0.2115], ["P", 0.125, 0.875, 0.2115], ["P", 0.375, 0.625, 0.2115], ["P", 0.625, 0.375, 0.2115], ["P", 0.875, 0.125, 0.2115], ["P", 0.625, 0.875, 0.2115], ["P", 0.875, 0.625, 0.2115], ["Ga", 0.0, 0.25, 0.1692], ["Ga", 0.25, 0.0, 0.1692], ["Ga", 0.0, 0.75, 0.1692], ["Ga", 0.25, 0.5, 0.1692], ["Ga", 0.5, 0.25, 0.1692], ["Ga", 0.75, 0.0, 0.1692], ["Ga", 0.5, 0.75, 0.1692], ["Ga", 0.75, 0.5, 0.1692], ["P", 0.125, 0.125, 0.1269], ["P", 0.375, 0.375, 0.1269], ["P", 0.125, 0.625, 0.1269], ["P", 0.375, 0.875, 0.1269], ["P", 0.625, 0.125, 0.1269], ["P", 0.875, 0.375, 0.1269], ["P", 0.625, 0.625, 0.1269], ["P", 0.875, 0.875, 0.1269], ["Ga", 0.9979, 0.9999, 0.0833], ["Ga", 0.251, 0.245, 0.085], ["Ga", 0.0021, 0.4988, 0.0856], ["Ga", 0.2502, 0.7526, 0.0848], ["Ga", 0.5041, 0.996, 0.0824], ["Ga", 0.7476, 0.253, 0.0837], ["Ga", 0.5039, 0.499, 0.086], ["Ga", 0.7506, 0.7547, 0.0819], ["P", 0.1271, 0.3697, 0.0431], ["P", 0.377, 0.1247, 0.0419], ["P", 0.1367, 0.8877, 0.0413], ["P", 0.3796, 0.6223, 0.0451], ["P", 0.628, 0.3874, 0.041], ["P", 0.8644, 0.1231, 0.0396], ["P", 0.6237, 0.8763, 0.0325], ["P", 0.888, 0.6311, 0.0442], ["Ga", 0.9799, 0.2703, 0.0031], ["Ga", 0.2787, 0.9945, 0.9937], ["Ga", 0.0404, 0.7316, 0.0043], ["Ga", 0.2613, 0.4904, 0.0045], ["Ga", 0.4918, 0.2652, 0.0036], ["Ga", 0.7139, 0.0411, 0.9898], ["Ga", 0.471, 0.7545, 0.9969], ["Ga", 0.7652, 0.512, 0.0008], ["O", 0.9108, 0.4797, 0.8836], ["O", 0.194, 0.8545, 0.6121], ["O", 0.6497, 0.6628, 0.4523], ["O", 0.0744, 0.484, 0.4714], ["Lu", 0.0013, 0.848, 0.5993], ["O", 0.7526, 0.7898, 0.88], ["O", 0.6317, 0.875, 0.5232], ["O", 0.8306, 0.5214, 0.5237], ["Lu", 0.6498, 0.2077, 0.7289], ["O", 0.4074, 0.9162, 0.4451], ["O", 0.5838, 0.1489, 0.972], ["O", 0.8806, 0.5349, 0.6561], ["O", 0.2869, 0.3653, 0.7786], ["O", 0.77, 0.3592, 0.7174], ["Lu", 0.6039, 0.1833, 0.9056], ["Y", 0.5495, 0.2278, 0.6081], ["Y", 0.0159, 0.5963, 0.7752], ["Y", 0.7202, 0.6821, 0.5209], ["Y", 0.2962, 0.0198, 0.6139], ["Lu", 0.1103, 0.8176, 0.845], ["Y", 0.8843, 0.5619, 0.5874], ["O", 0.6697, 0.189, 0.6627], ["Lu", 0.8556, 0.3307, 0.9216], ["O", 0.0638, 0.6495, 0.6097], ["Y", 0.1651, 0.0977, 0.5108], ["O", 0.931, 0.3685, 0.589], ["O", 0.0854, 0.6852, 0.8948], ["O", 0.455, 0.5965, 0.7456], ["Y", 0.7824, 0.7033, 0.6782], ["O", 0.959, 0.7708, 0.8047], ["Y", 0.7946, 0.991, 0.8662], ["O", 0.118, 0.1373, 0.7487], ["O", 0.6334, 0.8427, 0.6618], ["Lu", 0.2705, 0.3398, 0.5809], ["O", 0.7696, 0.9988, 0.5919], ["Y", 0.4694, 0.277, 0.4858], ["O", 0.8749, 0.392, 0.9841], ["O", 0.5003, 0.0964, 0.7646], ["O", 0.2429, 0.8863, 0.7983], ["Lu", 0.1487, 0.2523, 0.8022], ["O", 0.3716, 0.3692, 0.9744], ["O", 0.0257, 0.0013, 0.5546], ["Lu", 0.2704, 0.6822, 0.5963], ["O", 0.1965, 0.6146, 0.7325], ["O", 0.289, 0.2325, 0.47], ["Lu", 0.9851, 0.1811, 0.585], ["O", 0.9954, 0.9618, 0.8766], ["O", 0.6741, 0.3875, 0.6084], ["O", 0.7053, 0.7565, 0.744], ["O", 0.5633, 0.0015, 0.8778], ["O", 0.6788, 0.6542, 0.5892], ["O", 0.2706, 0.0669, 0.6818], ["Y", 0.5092, 0.4857, 0.9111], ["Y", 0.119, 0.4987, 0.8655], ["O", 0.284, 0.7259, 0.4793], ["Y", 0.0718, 0.5836, 0.6751], ["O", 0.2616, 0.5223, 0.5539], ["O", 0.6048, 0.1532, 0.4472], ["O", 0.7494, 0.0229, 0.7265], ["Lu", 0.7811, 0.0222, 0.6583], ["Lu", 0.3912, 0.9648, 0.8409], ["O", 0.4164, 0.3677, 0.6272], ["O", 0.2184, 0.0743, 0.9473], ["O", 0.8647, 0.1747, 0.5258], ["O", 0.4439, 0.4728, 0.4708], ["Lu", 0.8125, 0.3421, 0.6528], ["Y", 0.4519, 0.2715, 0.8011], ["O", 0.3671, 0.6233, 0.6494], ["O", 0.0121, 0.4049, 0.8031], ["Lu", 0.3211, 0.7095, 0.7781], ["O", 0.0083, 0.2189, 0.9489], ["Y", 0.6037, 0.8692, 0.5945], ["O", 0.16, 0.6184, 0.9814], ["Lu", 0.5958, 0.9245, 0.7612], ["Lu", 0.7069, 0.717, 0.8177], ["O", 0.325, 0.8248, 0.8806], ["Y", 0.6408, 0.4899, 0.7445], ["Y", 0.8207, 0.3792, 0.8247], ["O", 0.7936, 0.0345, 0.939], ["O", 0.4984, 0.3421, 0.7309], ["Y", 0.3286, 0.4484, 0.7172], ["O", 0.8634, 0.8888, 0.4519], ["O", 0.4327, 0.7611, 0.5713], ["O", 0.8619, 0.3485, 0.4454], ["O", 0.4307, 0.2687, 0.5495], ["O", 0.9495, 0.6932, 0.72], ["O", 0.4929, 0.032, 0.6084], ["O", 0.3127, 0.003, 0.5385], ["Y", 0.5437, 0.7877, 0.8927], ["O", 0.9298, 0.1671, 0.6516], ["O", 0.1519, 0.3971, 0.683], ["Y", 0.0114, 0.0124, 0.9404], ["O", 0.6188, 0.5754, 0.679], ["O", 0.413, 0.8568, 0.7359], ["O", 0.1498, 0.2986, 0.8689], ["O", 0.2895, 0.5069, 0.9053], ["O", 0.9735, 0.8146, 0.9598], ["O", 0.0962, 0.092, 0.4454], ["Y", 0.1172, 0.1972, 0.6818], ["Y", 0.421, 0.8623, 0.5128], ["O", 0.5767, 0.6108, 0.863], ["O", 0.1744, 0.6359, 0.8177], ["Y", 0.8264, 0.9782, 0.5265], ["O", 0.651, 0.3206, 0.7942], ["O", 0.9028, 0.8639, 0.6577], ["O", 0.8771, 0.7758, 0.5516], ["O", 0.4717, 0.6695, 0.9448], ["O", 0.7388, 0.6028, 0.9547], ["O", 0.3085, 0.1289, 0.8157], ["Y", 0.2678, 0.2653, 0.9186], ["Lu", 0.5469, 0.5265, 0.6203], ["O", 0.5184, 0.8234, 0.8159], ["Y", 0.2971, 0.028, 0.7473], ["Y", 0.8825, 0.8741, 0.7522], ["Y", 0.4833, 0.7276, 0.6917], ["O", 0.7878, 0.2063, 0.8704], ["O", 0.446, 0.2808, 0.8829], ["Y", 0.8812, 0.6786, 0.917], ["Y", 0.9359, 0.3582, 0.5115], ["Lu", 0.2625, 0.6954, 0.9285], ["O", 0.1144, 0.2707, 0.5379], ["Lu", 0.255, 0.5364, 0.4898], ["O", 0.7874, 0.5529, 0.7933], ["O", 0.7565, 0.9207, 0.804], ["O", 0.3496, 0.8532, 0.9736], ["O", 0.1749, 0.1857, 0.6124], ["O", 0.6616, 0.3619, 0.9235]]}, "structure_after_r2scan": {"lattice_angstrom": [[10.9, 0.0, 0.0], [0.0, 10.9, 0.0], [0.0, 0.0, 32.211]], "sites_fractional": [["Ga", 0.9764, 0.9808, 0.4203], ["Ga", 0.2073, 0.2035, 0.4209], ["Ga", 0.9758, 0.4608, 0.4251], ["Ga", 0.2945, 0.7898, 0.4265], ["Ga", 0.512, 0.0197, 0.4176], ["Ga", 0.7412, 0.2445, 0.4203], ["Ga", 0.5337, 0.5467, 0.4282], ["Ga", 0.7597, 0.7676, 0.4228], ["P", 0.1202, 0.3649, 0.3814], ["P", 0.3688, 0.1277, 0.3781], ["P", 0.1278, 0.8674, 0.3839], ["P", 0.383, 0.6351, 0.3837], ["P", 0.6206, 0.3865, 0.3835], ["P", 0.8673, 0.1204, 0.379], ["P", 0.6297, 0.8806, 0.3794], ["P", 0.8793, 0.6221, 0.3852], ["Ga", 0.9966, 0.2465, 0.3377], ["Ga", 0.2461, 0.9954, 0.3383], ["Ga", 0.0028, 0.7444, 0.3402], ["Ga", 0.2514, 0.4999, 0.3409], ["Ga", 0.4988, 0.2567, 0.3391], ["Ga", 0.7496, 0.9998, 0.336], ["Ga", 0.5023, 0.7531, 0.3381], ["Ga", 0.7519, 0.5029, 0.3399], ["P", 0.125, 0.125, 0.2961], ["P", 0.375, 0.375, 0.2961], ["P", 0.125, 0.625, 0.2961], ["P", 0.375, 0.875, 0.2961], ["P", 0.625, 0.125, 0.2961], ["P", 0.875, 0.375, 0.2961], ["P", 0.625, 0.625, 0.2961], ["P", 0.875, 0.875, 0.2961], ["Ga", 0.0, 0.0, 0.2538], ["Ga", 0.25, 0.25, 0.2538], ["Ga", 0.0, 0.5, 0.2538], ["Ga", 0.25, 0.75, 0.2538], ["Ga", 0.5, 0.0, 0.2538], ["Ga", 0.75, 0.25, 0.2538], ["Ga", 0.5, 0.5, 0.2538], ["Ga", 0.75, 0.75, 0.2538], ["P", 0.125, 0.375, 0.2115], ["P", 0.375, 0.125, 0.2115], ["P", 0.125, 0.875, 0.2115], ["P", 0.375, 0.625, 0.2115], ["P", 0.625, 0.375, 0.2115], ["P", 0.875, 0.125, 0.2115], ["P", 0.625, 0.875, 0.2115], ["P", 0.875, 0.625, 0.2115], ["Ga", 0.0, 0.25, 0.1692], ["Ga", 0.25, 0.0, 0.1692], ["Ga", 0.0, 0.75, 0.1692], ["Ga", 0.25, 0.5, 0.1692], ["Ga", 0.5, 0.25, 0.1692], ["Ga", 0.75, 0.0, 0.1692], ["Ga", 0.5, 0.75, 0.1692], ["Ga", 0.75, 0.5, 0.1692], ["P", 0.125, 0.125, 0.1269], ["P", 0.375, 0.375, 0.1269], ["P", 0.125, 0.625, 0.1269], ["P", 0.375, 0.875, 0.1269], ["P", 0.625, 0.125, 0.1269], ["P", 0.875, 0.375, 0.1269], ["P", 0.625, 0.625, 0.1269], ["P", 0.875, 0.875, 0.1269], ["Ga", 0.9967, 0.0003, 0.0834], ["Ga", 0.2508, 0.2449, 0.0851], ["Ga", 0.0018, 0.4984, 0.0855], ["Ga", 0.2496, 0.7522, 0.0851], ["Ga", 0.5029, 0.996, 0.0824], ["Ga", 0.7473, 0.2526, 0.0837], ["Ga", 0.5035, 0.4987, 0.0862], ["Ga", 0.749, 0.755, 0.082], ["P", 0.1246, 0.3671, 0.0431], ["P", 0.3739, 0.1226, 0.0421], ["P", 0.1336, 0.8849, 0.0421], ["P", 0.376, 0.6192, 0.0457], ["P", 0.6261, 0.3854, 0.0413], ["P", 0.8622, 0.1207, 0.0397], ["P", 0.6204, 0.8739, 0.033], ["P", 0.8848, 0.6295, 0.0447], ["Ga", 0.9758, 0.2683, 0.003], ["Ga", 0.2724, 0.9906, 0.9945], ["Ga", 0.0358, 0.7295, 0.0049], ["Ga", 0.2593, 0.4874, 0.0044], ["Ga", 0.4898, 0.2625, 0.0038], ["Ga", 0.7109, 0.0378, 0.9904], ["Ga", 0.465, 0.7516, 0.9979], ["Ga", 0.7622, 0.5098, 0.0011], ["O", 0.9037, 0.4759, 0.8842], ["O", 0.1885, 0.8383, 0.6156], ["O", 0.6476, 0.6594, 0.4524], ["O", 0.0699, 0.4796, 0.4724], ["Lu", 0.9985, 0.8308, 0.5984], ["O", 0.7397, 0.7825, 0.8808], ["O", 0.6219, 0.8686, 0.5241], ["O", 0.8208, 0.5134, 0.5245], ["Lu", 0.641, 0.1984, 0.7298], ["O", 0.4037, 0.9141, 0.4459], ["O", 0.5807, 0.1446, 0.9727], ["O", 0.8751, 0.5253, 0.6579], ["O", 0.2814, 0.3656, 0.7818], ["O", 0.7634, 0.3485, 0.7195], ["Lu", 0.597, 0.1787, 0.9062], ["Y", 0.5566, 0.2083, 0.6048], ["Y", 0.0253, 0.5937, 0.7747], ["Y", 0.7109, 0.6757, 0.5214], ["Y", 0.2847, 0.0087, 0.6143], ["Lu", 0.107, 0.814, 0.846], ["Y", 0.8693, 0.5474, 0.5887], ["O", 0.6639, 0.1802, 0.6637], ["Lu", 0.8481, 0.3271, 0.9217], ["O", 0.0559, 0.6343, 0.6078], ["Y", 0.1519, 0.0901, 0.5101], ["O", 0.9257, 0.3588, 0.5893], ["O", 0.079, 0.6806, 0.8955], ["O", 0.451, 0.5902, 0.7472], ["Y", 0.7733, 0.6941, 0.6789], ["O", 0.9617, 0.765, 0.8047], ["Y", 0.7842, 0.9826, 0.8667], ["O", 0.1146, 0.1369, 0.7493], ["O", 0.6218, 0.8314, 0.6626], ["Lu", 0.2781, 0.324, 0.5776], ["O", 0.7424, 0.0117, 0.5918], ["Y", 0.4672, 0.2715, 0.4825], ["O", 0.8709, 0.3897, 0.9843], ["O", 0.4929, 0.0859, 0.7664], ["O", 0.2388, 0.8837, 0.7992], ["Lu", 0.1432, 0.2501, 0.803], ["O", 0.3716, 0.3666, 0.9746], ["O", 0.0181, 0.9912, 0.5576], ["Lu", 0.2662, 0.6681, 0.5964], ["O", 0.1933, 0.6132, 0.7333], ["O", 0.2814, 0.2324, 0.471], ["Lu", 0.9846, 0.1748, 0.586], ["O", 0.9858, 0.9534, 0.877], ["O", 0.6763, 0.3783, 0.6095], ["O", 0.6963, 0.7441, 0.7443], ["O", 0.5569, 0.9944, 0.8788], ["O", 0.6663, 0.6424, 0.5892], ["O", 0.2582, 0.0554, 0.6824], ["Y", 0.4968, 0.478, 0.9133], ["Y", 0.1113, 0.4941, 0.8663], ["O", 0.2817, 0.7203, 0.4796], ["Y", 0.0664, 0.5786, 0.6748], ["O", 0.267, 0.5096, 0.5532], ["O", 0.6043, 0.1485, 0.4466], ["O", 0.7423, 0.0118, 0.7267], ["Lu", 0.7776, 0.0155, 0.6583], ["Lu", 0.3856, 0.9622, 0.8412], ["O", 0.42, 0.3476, 0.6237], ["O", 0.2101, 0.0712, 0.9488], ["O", 0.8721, 0.1656, 0.5246], ["O", 0.4416, 0.4693, 0.4698], ["Lu", 0.8086, 0.3313, 0.655], ["Y", 0.4459, 0.2655, 0.8022], ["O", 0.3583, 0.6043, 0.6497], ["O", 0.0073, 0.4059, 0.804], ["Lu", 0.3257, 0.7084, 0.7812], ["O", 0.0028, 0.2164, 0.9488], ["Y", 0.5935, 0.8612, 0.5954], ["O", 0.1551, 0.6163, 0.9831], ["Lu", 0.5875, 0.914, 0.7598], ["Lu", 0.6839, 0.7065, 0.8199], ["O", 0.3169, 0.8243, 0.8822], ["Y", 0.6325, 0.4816, 0.7453], ["Y", 0.8139, 0.373, 0.8242], ["O", 0.7886, 0.0264, 0.9395], ["O", 0.4887, 0.3333, 0.7326], ["Y", 0.3196, 0.4452, 0.7203], ["O", 0.8599, 0.8867, 0.452], ["O", 0.4219, 0.7594, 0.5723], ["O", 0.8594, 0.3451, 0.446], ["O", 0.4398, 0.2543, 0.5461], ["O", 0.9431, 0.6876, 0.7204], ["O", 0.4796, 0.0215, 0.6097], ["O", 0.2979, 0.9968, 0.5391], ["Y", 0.532, 0.7832, 0.8958], ["O", 0.9261, 0.158, 0.6528], ["O", 0.1443, 0.3938, 0.6863], ["Y", 0.0041, 0.0093, 0.9404], ["O", 0.6109, 0.5647, 0.6798], ["O", 0.4057, 0.8492, 0.7351], ["O", 0.1412, 0.2936, 0.8699], ["O", 0.2773, 0.5002, 0.9088], ["O", 0.9709, 0.8118, 0.9601], ["O", 0.0922, 0.089, 0.4444], ["Y", 0.1134, 0.1933, 0.6824], ["Y", 0.4123, 0.8596, 0.5137], ["O", 0.5569, 0.6077, 0.8648], ["O", 0.1768, 0.632, 0.8196], ["Y", 0.8165, 0.9734, 0.5284], ["O", 0.6446, 0.3082, 0.795], ["O", 0.8895, 0.85, 0.653], ["O", 0.8626, 0.774, 0.552], ["O", 0.4622, 0.6631, 0.9465], ["O", 0.7355, 0.6026, 0.9557], ["O", 0.3006, 0.1262, 0.8163], ["Y", 0.2576, 0.2608, 0.9199], ["Lu", 0.5419, 0.5095, 0.621], ["O", 0.5021, 0.8134, 0.815], ["Y", 0.2896, 0.0213, 0.7476], ["Y", 0.8715, 0.86, 0.7544], ["Y", 0.4724, 0.7162, 0.6911], ["O", 0.7783, 0.2003, 0.8713], ["O", 0.4366, 0.2741, 0.8845], ["Y", 0.8748, 0.6766, 0.9171], ["Y", 0.9346, 0.3531, 0.5122], ["Lu", 0.2531, 0.6917, 0.9299], ["O", 0.1127, 0.2625, 0.5384], ["Lu", 0.2535, 0.5295, 0.4891], ["O", 0.7646, 0.5441, 0.7965], ["O", 0.743, 0.9073, 0.8052], ["O", 0.3453, 0.8505, 0.9741], ["O", 0.1726, 0.1818, 0.6134], ["O", 0.6533, 0.3582, 0.925]]}, "definitions": "The barrier for holes is the channel's valence edge less the insulator's, and that for electrons is the insulator's conduction edge less the channel's. By our own rule, the glass's valence edge passes over one filled level for every 20 anions, which in oxides usually puts it 0.2 to 0.7 eV under the highest, and with nitrogen can put it further. Its conduction edge passes over up to as many empty levels that are spread over fewer than ten atoms.", "run_times": ["r²SCAN and HSE06 on the channel's crystal in our DFT code (8 atoms): 15 s on 16 vCPUs (AMD EPYC).", "melt, quench and vibrations of the glass with PET-MAD, 6 runs (100 atoms): 1,882 to 2,860 s each on 4 vCPUs (AMD EPYC).", "r²SCAN relaxation of the glass in our DFT code, 6 runs (100 atoms): 301 to 1,227 s each on 16 vCPUs (AMD EPYC, Intel Xeon).", "levels of the glass in our DFT code, once with HSE06 and twice with dielectric-dependent PBE0, 6 runs (100 atoms): 494 to 802 s each on 16 vCPUs (AMD EPYC, Intel Xeon).", "melt and quench of the insulator on the channel with PET-MAD, 10 runs (215 atoms): 1,007 to 3,226 s each on 16 vCPUs (AMD EPYC).", "r²SCAN relaxation of the stack in our DFT code, 10 runs (215 atoms): 233 to 725 s each on 16 vCPUs (AMD EPYC, Intel Xeon)."]}